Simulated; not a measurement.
{"formula": "Pb2(HF2)(PF6)F2", "space_group": "P-1", "property": "refractive index and optical absorption", "method": {"name": "r²SCAN with spin–orbit coupling, by independent particles, with the shift that would give HSE06's gap without the coupling, and without excitons, local fields or phonons", "program": "dft", "known_error": "In our tests it missed 15 measured gaps of compounds of Tl, Pb or Bi by 0.4 eV on average, mostly too low, and eight refractive indices were 4% too high."}, "notes": ["Each transition is smeared by 0.1 eV, which limits how well an onset is placed.", "Local fields would lower the index and the absorption most for light polarised perpendicular to its layers. In our tests on four layered semiconductors, that index less the one within the layers was 0.2 to 0.6 too high, so a large birefringence may be half the real one, and a small one many times too small or of the wrong sign.", "In our tests on five halides of Tl or Pb, HSE06's gap with the coupling was 0.4 to 1.0 eV narrower than the measured one.", "The remaining notes are on the crystal's structure and ground state.", "Without spin–orbit coupling, the gap in r²SCAN+rVV10 of a halide of Tl or Pb is typically about 10% too narrow.", "With spin–orbit coupling a gap in r²SCAN+rVV10 is usually too narrow, so it needn't be nearer the real one than the gap without."], "structure": {"cell": {"a": 4.527, "b": 4.704, "c": 8.717, "alpha": 86.41, "beta": 76.56, "gamma": 81.91}, "sites": [["Pb", "2i", 0.3289, 0.5304, 0.3093], ["P", "1a", 0, 0, 0], ["H", "1f", 0.5, 0, 0.5], ["F", "2i", 0.073, 0.1007, 0.1599], ["F", "2i", 0.1565, 0.2634, 0.9011], ["F", "2i", 0.2126, 0.5209, 0.5842], ["F", "2i", 0.3253, 0.797, 0.963], ["F", "2i", 0.392, 0.0253, 0.3936]], "relaxed_in": "r²SCAN+rVV10", "starting_structure": "a calculated one from the Materials Project"}, "values": {"refractive_index_at_long_wavelengths": 1.63, "electronic_permittivity": 2.66, "refractive_index_at_589_nm": 1.65, "refractive_index_at_589_nm_by_polarisation": {"at 33° from b": 1.63, "at 54° from c": 1.65, "at 33° from a": 1.67}, "birefringence_at_long_wavelengths": 0.041, "birefringence_at_589_nm": 0.043, "abbe_number": 46, "onset_of_direct_absorption_at_1_per_μm_eV": 6.43, "onset_above_band_gap_eV": 0.15, "onset_of_direct_absorption_at_10_per_μm_eV": 6.47, "direct_absorption_at_589_nm_per_μm": 0, "efficiency_of_an_ideal_solar_cell_0.5_μm_thick_by_direct_absorption_percent": 0.0}, "ground_state": {"method": "r²SCAN+rVV10", "program": "dft", "energy_above_hull_meV_per_atom": 0, "magnetic_order": "none"}, "notes_on_the_results": {"notes": ["Every transition is moved up by 0.86 eV, which without the coupling would make the least direct gap 6.97 eV, as in HSE06. The coupling narrows r²SCAN's least direct gap by 0.54 eV, to 5.57 eV, which the shift makes 6.43 eV. It narrows r²SCAN's band gap by 0.68 eV, and the same change turns the 6.97 eV in HSE06 into 6.29 eV.", "All polarisations reach 1 per μm together, at 6.43 eV.", "Up to 13 eV, the mean ε₂, smoothed, has peaks of 3.6 at 6.9 eV, 3.6 at 8.8 eV and 2.9 at 9.8 eV.", "Without the coupling, by the same functional and shift, absorption would reach 1 per μm at 7.17 eV, which is 0.20 eV above its band gap of 6.97 eV; the spread between polarisations would be 0.14 eV; the index at 589 nm would be 1.63; the Abbe number would be 53.2; a film's efficiency would be 0.0%."]}, "run_times": {"this_property": ["r²SCAN single point (14 atoms, 60 k-points): 8 s on 4 vCPUs (AMD EPYC).", "r²SCAN single point (14 atoms, 240 k-points): 10 s on 16 vCPUs (AMD EPYC).", "r²SCAN single point with band energies (14 atoms, 60 k-points, bands at 209 k-points): 11 s on 16 vCPUs (AMD EPYC).", "r²SCAN single point with band energies, 2 runs (14 atoms, 60 k-points): 12 s (bands at 15 k-points) and 13 s (bands at 39 k-points) on 4 vCPUs (AMD EPYC).", "HSE06 single point with band energies (14 atoms, 32 k-points, bands at 6 k-points): 16 s on 16 vCPUs (AMD EPYC).", "r²SCAN+SOC single point with band energies (14 atoms, 60 k-points, with a search for the band edges over many further k-points): 17 s on 16 vCPUs (Intel Xeon).", "r²SCAN+SOC single point with independent-particle optics (14 atoms, 168 k-points, 1,344-point k-mesh for the optics, 86 empty bands): 54 min on 16 vCPUs (AMD EPYC).", "r²SCAN single point with independent-particle optics (14 atoms, 168 k-points, 1,344-point k-mesh for the optics, 43 empty bands): 2.2 min on 16 vCPUs (AMD EPYC).", "r²SCAN single point with independent-particle optics (14 atoms, 108 k-points, 43 empty bands): 5.0 min on 4 vCPUs (AMD EPYC).", "Together these used 16 vCPU-hours."]}}